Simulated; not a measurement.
{"formula": "CoPtIrO6", "space_group": "P-31c", "property": "phonon spectrum", "method": {"name": "harmonic phonons by finite displacements in r²SCAN+U", "program": "The DFT code for the forces and phonopy 4.13 for the interpolation, with our own scripts for the force constants and sums", "known_error": "In our tests on crystals that r²SCAN makes magnetic metals, the highest optical frequency at Γ, without any longitudinal shift, was typically 4% from the measured one and at worst 19% (12 crystals), but it gave a stable ferromagnet (hcp Co) a large imaginary mode in two programs."}, "notes": ["The force constants are from frozen waves at 4 distinct wavevectors, on a superlattice that is at least 10 Å across.", "The electrons are smeared by 0.15 eV, which weakens any anomaly that comes from the Fermi surface.", "The sums over the modes are given whether or not the crystal survives to each temperature, and leave out anharmonicity, thermal expansion, the electrons' part and the spins' part.", "The forces are those of its calculated ferrimagnetic order at 0 K.", "The k-points can move a metal's low modes far: in our tests a denser mesh raised one by half in one metal, and made a large imaginary one real in another.", "An instability that the Fermi surface causes between the calculated wavevectors could be missed, as could a weak one to a uniform strain.", "The Debye temperature is that of a Debye spectrum with the same mean frequency, and can lie far from the usual one, which rests on the sound waves.", "The dispersion's lines are in the reciprocal axes of the conventional cell, and run from Γ up to the wave that doubles the primitive cell. A point with * is interpolated, which is least sure for the lowest branches, and can make a real mode imaginary.", "The values leave out spin–orbit coupling.", "The remaining notes are on the crystal's structure and ground state.", "The magnetic orders were compared without spin–orbit coupling, which is strong on Ir, and can change which is lowest.", "r²SCAN+U can choose the wrong magnetic order, or give one to a crystal that really has none."], "caution": "Some of these results are doubtful; see the notes after them.", "values": {"has_imaginary_modes": false, "highest_frequency_cm-1": 658, "optical_frequencies_at_gamma_cm-1": [72, 72, 108, 147, 155, 166, 168, 179, 179, 204, 204, 221, 221, 226, 226, 261, 267, 267, 294, 294, 308, 313, 313, 355, 355, 368, 409, 528, 545, 545, 545, 545, 546, 551, 551, 559, 564, 564, 576, 578, 578, 587, 596, 596, 600, 600, 612, 612, 641, 649, 650], "frequencies_at_zone_boundary_cm-1": {"A": [48, 48, 48, 48, 73, 73, 155, 155, 167, 167, 193, 193, 193, 193, 224, 224, 224, 224, 274, 274, 274, 274, 279, 279, 339, 339, 339, 339, 392, 392, 540, 540, 546, 546, 546, 546, 558, 558, 558, 558, 568, 568, 585, 585, 585, 585, 608, 608, 608, 608, 612, 612, 653, 653], "M": [75, 92, 93, 98, 111, 124, 132, 147, 152, 154, 155, 173, 180, 192, 193, 193, 201, 231, 247, 272, 276, 278, 298, 300, 317, 336, 347, 362, 389, 397, 510, 531, 535, 539, 540, 555, 555, 555, 567, 571, 577, 580, 581, 585, 598, 598, 611, 611, 623, 624, 630, 639, 648, 657], "L": [87, 87, 95, 95, 116, 116, 144, 144, 154, 154, 158, 158, 179, 179, 195, 195, 220, 220, 261, 261, 267, 267, 310, 310, 328, 328, 348, 348, 394, 394, 523, 523, 534, 534, 551, 551, 558, 558, 566, 566, 576, 576, 584, 584, 599, 599, 610, 610, 617, 617, 636, 636, 654, 654]}, "dispersion_cm-1": {"(ζ, 0, 0)": {"ζ = 0": [0, 0, 0, 72, 72, 108, 147, 155, 166, 168, 179, 179, 204, 204, 221, 221, 226, 226, 261, 267, 267, 294, 294, 308, 313, 313, 355, 355, 368, 409, 528, 545, 545, 545, 545, 546, 551, 551, 559, 564, 564, 576, 578, 578, 587, 596, 596, 600, 600, 612, 612, 641, 649, 650], "ζ = 1/4*": [42, 58, 82, 93, 96, 99, 142, 146, 157, 168, 172, 177, 183, 187, 207, 213, 225, 226, 250, 264, 266, 288, 299, 307, 328, 328, 341, 351, 387, 402, 524, 538, 540, 544, 547, 551, 553, 554, 563, 566, 572, 576, 579, 579, 581, 601, 603, 606, 614, 617, 622, 635, 650, 654], "ζ = 1/2": [75, 92, 93, 98, 111, 124, 132, 147, 152, 154, 155, 173, 180, 192, 193, 193, 201, 231, 247, 272, 276, 278, 298, 300, 317, 336, 347, 362, 389, 397, 510, 531, 535, 539, 540, 555, 555, 555, 567, 571, 577, 580, 581, 585, 598, 598, 611, 611, 623, 624, 630, 639, 648, 657]}, "(ζ, ζ, 0)": {"ζ = 0": [0, 0, 0, 72, 72, 108, 147, 155, 166, 168, 179, 179, 204, 204, 221, 221, 226, 226, 261, 267, 267, 294, 294, 308, 313, 313, 355, 355, 368, 409, 528, 545, 545, 545, 545, 546, 551, 551, 559, 564, 564, 576, 578, 578, 587, 596, 596, 600, 600, 612, 612, 641, 649, 650], "ζ = 1/3*": [104, 104, 109, 109, 114, 121, 132, 132, 144, 149, 149, 149, 188, 188, 202, 203, 203, 208, 260, 271, 271, 288, 297, 297, 327, 327, 354, 354, 385, 400, 518, 518, 536, 539, 539, 550, 550, 554, 571, 571, 573, 577, 591, 591, 591, 601, 601, 614, 631, 632, 632, 637, 656, 656], "ζ = 1/2": [75, 92, 93, 98, 111, 124, 132, 147, 152, 154, 155, 173, 180, 192, 193, 193, 201, 231, 247, 272, 276, 278, 298, 300, 317, 336, 347, 362, 389, 397, 510, 531, 535, 539, 540, 555, 555, 555, 567, 571, 577, 580, 581, 585, 598, 598, 611, 611, 623, 624, 630, 639, 648, 657]}, "(0, 0, ζ)": {"ζ = 0": [0, 0, 0, 72, 72, 108, 147, 155, 166, 168, 179, 179, 204, 204, 221, 221, 226, 226, 261, 267, 267, 294, 294, 308, 313, 313, 355, 355, 368, 409, 528, 545, 545, 545, 545, 546, 551, 551, 559, 564, 564, 576, 578, 578, 587, 596, 596, 600, 600, 612, 612, 641, 649, 650], "ζ = 1/4*": [25, 25, 39, 65, 65, 98, 150, 155, 167, 167, 184, 184, 201, 201, 222, 222, 226, 226, 266, 269, 269, 285, 285, 297, 324, 324, 351, 351, 376, 404, 531, 545, 545, 546, 546, 550, 552, 552, 557, 564, 564, 574, 579, 579, 592, 592, 595, 604, 604, 611, 611, 631, 652, 652], "ζ = 1/2": [48, 48, 48, 48, 73, 73, 155, 155, 167, 167, 193, 193, 193, 193, 224, 224, 224, 224, 274, 274, 274, 274, 279, 279, 339, 339, 339, 339, 392, 392, 540, 540, 546, 546, 546, 546, 558, 558, 558, 558, 568, 568, 585, 585, 585, 585, 608, 608, 608, 608, 612, 612, 653, 653]}}, "density_of_states": {"bin_width_cm-1": 40, "percent_of_modes": [0, 3, 7, 8, 9, 6, 6, 6, 7, 3, 1, 0, 1, 14, 14, 11, 4]}, "mean_frequency_cm-1": 380, "mean_frequency_by_element_cm-1": {"Co": 179, "Pt": 192, "Ir": 192, "O": 476}, "debye_temperature_of_the_mean_frequency_K": 728, "widest_gap_cm-1": 100, "branch_groups": [{"branches": 18, "range_cm-1": [0, 231], "kinetic_energy_percent": {"Co": 32, "Pt": 27, "Ir": 27, "O": 13}}, {"branches": 12, "range_cm-1": [247, 409], "kinetic_energy_percent": {"O": 90}}, {"branches": 22, "range_cm-1": [509, 641], "kinetic_energy_percent": {"O": 95}}, {"branches": 2, "range_cm-1": [648, 658], "kinetic_energy_percent": {"O": 99}}], "zero_point_energy_meV_per_atom": 70.6, "vibrational_free_energy_meV_per_atom": {"50 K": 70, "100 K": 69, "200 K": 61, "298 K": 45, "600 K": -37, "1000 K": -200}, "vibrational_entropy_J_per_K_mol_atoms": {"50 K": 1.2, "100 K": 4.5, "200 K": 11.7, "298 K": 18.3, "600 K": 33.0, "1000 K": 45.1}, "isochoric_heat_capacity_J_per_K_mol_atoms": {"50 K": 2.7, "100 K": 7.2, "200 K": 14.2, "298 K": 18.5, "600 K": 22.9, "1000 K": 24.2}, "isochoric_specific_heat_at_298_K_J_per_g_K": 0.306, "mean_on_site_force_constant_N_per_m": {"Co": 118, "Pt": 651, "Ir": 653, "O": 235}, "rms_displacement_along_one_axis_at_298_K_Å": {"Co": 0.074, "Pt": 0.056, "Ir": 0.057, "O": 0.076}, "rms_displacement_along_one_axis_at_0_K_Å": {"Co": 0.042, "Pt": 0.026, "Ir": 0.026, "O": 0.052}, "rms_displacement_by_axis_at_298_K_Å": {"Co": {"c": 0.082, "perpendicular to c": 0.069}, "Pt": {"c": 0.063, "perpendicular to c": 0.053}, "Ir": {"c": 0.064, "perpendicular to c": 0.053}, "O": {"c": 0.081, "perpendicular to c": 0.074}}}, "structure": {"cell": {"a": 5.111, "c": 8.663}, "sites": [["Co", "2b", 0, 0, 0], ["Pt", "2c", "1/3", "2/3", 0.25], ["Ir", "2d", "2/3", "1/3", 0.25], ["O", "12i", 0.008, 0.3535, 0.6286]], "relaxed_in": "r²SCAN+U (U = 2.3 eV on Co)", "starting_structure": "a calculated one from the Alexandria database"}, "ground_state": {"method": "r²SCAN+U", "program": "dft", "energy_above_hull_meV_per_atom": 97, "magnetic_order": "ferrimagnetic"}, "notes_on_the_results": {"notes": ["The zone's boundary is listed only where a wave doubles the cell. The softest mode there has 38% of its kinetic energy on Pt, 38% on Ir and 17% on O, and moves the atoms mostly perpendicular to c.", "It's calculated as a metal, without LO–TO splitting, so if the real crystal has a gap, the top of each band of modes may be too low.", "The remaining notes are on the crystal's structure and ground state.", "The Co and Ir ions lie on a symmetry axis and, by a rough count from the net moment, may have their d level partly filled, and no run started from a Jahn–Teller distortion that alternates from ion to ion. So r²SCAN+U could have missed a gap that needs such a distortion, or an order of the orbitals or charges.", "The crystal comes out as a metal with its U, which suits insulators: a U favours moments, and an order of charges or orbitals that would open a gap can be missed.", "Spin–orbit coupling takes the ground state's density of states at the Fermi level from 0.15 to 0.21 per eV per atom."]}, "run_times": {"this_property": ["r²SCAN+U single point, 48 runs (spin-polarised): from 16 s (18 atoms, 384 k-points) to 6.2 min (36 atoms, 192 k-points) on 16 vCPUs, summing to 2.4 h.", "phonopy, phonon spectrum and thermal properties from given force constants (18 atoms): 2 s on 4 vCPUs (AMD EPYC).", "phonopy, phonon density of states from given force constants (18 atoms): 2 s on 4 vCPUs (AMD EPYC).", "phonopy, phonon dispersion from given force constants (18 atoms): 2 s on 4 vCPUs (AMD EPYC).", "Together these used 39 vCPU-hours."]}}